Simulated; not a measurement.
{"material": "amorphous Si₉₃Zr₇ oxynitride with 76% N", "nominal_atomic_percent": {"N": 44.97, "O": 14.2, "Si": 37.97, "Zr": 2.86}, "how_its_cells_were_made": "The learned potential PET-MAD-S 1.6 cooled 6 melts of about 98 atoms (starting temperature 3800 to 4200 K) at 83 to 92 K/ps, with its pressure corrected to DFT's, to 45% of their starting temperature, and then to 300 K in a few ps. VASP, in r²SCAN+rVV10 without spin, then relaxed each glass's atoms and volume at 0 K. Springs kept the hot anions from pairing. So fast a quench leaves more disorder than a real glass has, and the composition may really crystallise or unmix.", "cell": "Number 3 of 6. One cell's values scatter about the glass's.", "atoms_in_the_cell": {"N": 44, "O": 14, "Si": 37, "Zr": 3}, "structure": {"method": "A learned potential's quench, last relaxed in r²SCAN+rVV10 by our DFT code.", "cubic_cell_side_angstrom": 10.359, "positions_angstrom": {"N": [[2.7, 5.39, 10.07], [3.21, 10.3, 10.1], [2.32, 9.92, 2.61], [4.81, 8.59, 3.78], [1.99, 8.82, 7.83], [6.95, 8.15, 8.28], [3.26, 6.01, 4.44], [8.24, 0.3, 9.53], [10.26, 9.79, 3.83], [4.39, 6.12, 1.97], [0.52, 0.72, 0.63], [0.6, 0.8, 8.23], [7.18, 7.11, 0.06], [7.63, 4.58, 0.61], [9.44, 2.69, 9.89], [5.14, 8.75, 1.2], [1.13, 2.01, 3.39], [1.32, 6.58, 2.59], [1.88, 0.28, 5.58], [5.35, 4.79, 4.65], [6.44, 2.61, 3.44], [7.29, 9.96, 2.94], [1.25, 4.52, 7.7], [5.26, 1.35, 1.29], [8.14, 1.13, 5.06], [7.05, 5.2, 8.19], [9.2, 6.24, 2.03], [9.62, 9.37, 6.52], [0.59, 4.89, 4.32], [5.65, 9.87, 9.45], [2.05, 8.31, 0.48], [3.89, 5.06, 7.28], [4.0, 3.72, 2.25], [8.9, 1.3, 2.36], [1.51, 7.91, 5.22], [10.08, 8.67, 9.39], [5.04, 4.77, 9.9], [10.32, 5.34, 10.04], [7.0, 8.78, 5.34], [7.97, 3.84, 5.69], [10.15, 3.78, 1.89], [0.2, 2.47, 5.87], [4.26, 7.49, 9.16], [2.72, 3.37, 5.33]], "O": [[9.31, 9.03, 1.38], [5.6, 2.55, 6.07], [4.12, 1.47, 3.82], [8.62, 2.07, 7.54], [9.27, 7.51, 4.49], [6.75, 2.68, 9.26], [1.64, 3.0, 9.92], [7.02, 7.3, 2.94], [4.12, 9.55, 6.14], [7.0, 0.21, 7.18], [7.33, 6.17, 5.48], [8.96, 6.4, 7.47], [2.68, 2.16, 7.41], [4.94, 7.19, 6.18]], "Si": [[7.99, 10.05, 6.01], [9.31, 4.16, 0.42], [5.27, 8.56, 5.39], [0.58, 1.85, 9.62], [7.67, 6.16, 1.37], [8.17, 1.95, 9.07], [3.96, 4.85, 0.88], [5.79, 8.14, 9.85], [4.81, 0.07, 0.42], [6.59, 4.27, 9.57], [8.85, 2.4, 6.01], [10.28, 8.64, 5.08], [1.23, 1.47, 6.79], [2.96, 8.67, 9.35], [4.89, 2.25, 2.57], [0.06, 5.28, 2.72], [7.51, 1.3, 3.42], [2.02, 10.03, 0.96], [1.17, 3.27, 4.65], [4.26, 5.06, 3.33], [9.5, 9.92, 10.36], [6.05, 8.79, 2.65], [2.58, 3.91, 6.98], [7.04, 9.79, 8.59], [6.39, 3.47, 4.96], [10.35, 2.12, 2.13], [7.67, 7.4, 4.55], [4.39, 5.73, 5.77], [7.95, 5.28, 6.7], [7.75, 6.76, 8.65], [1.41, 0.35, 3.81], [9.0, 9.96, 2.7], [1.36, 4.59, 9.34], [0.3, 9.41, 7.99], [1.62, 6.35, 4.31], [3.99, 5.76, 8.91], [2.48, 9.07, 6.21]], "Zr": [[3.31, 7.84, 2.41], [3.97, 1.58, 5.71], [0.27, 7.16, 0.62]]}}, "density": {"method": "The volume that VASP's r²SCAN+rVV10 gave after the learned potential's quench.", "known_error": "It was 4% from the measured density (root mean square) in 45 oxide glasses and dense films.", "g_per_cm3": 3.22}, "thermal_conductivity": {"method": "Calculated by the harmonic theory of Allen and Feldman, in r²SCAN+rVV10 without spin, by our plane-wave PAW DFT code. That relaxed the cell's atoms again at its volume, to 0.003 eV/Å, and found its force constants by perturbation theory, at 500 eV and Γ. They were interpolated to 4×4×4 wavevectors, with the long-ranged forces of the Born charges. A mode's diffusivity sums its couplings to the others by the heat flux, and we gave that sum's delta function a Gaussian's standard deviation of 1.8 meV, which is four spacings of the lower half of the modes. The modes have Bose–Einstein statistics, and the structure is frozen at every temperature. Anharmonicity, the long free paths of sound waves, any electrons' heat and a film's interfaces are left out.", "known_error": "It usually reads low, and it failed its check on films. For about 55 bulk oxide glasses at room temperature, it gave a median 0.8 of the measured value, and 0.65 to 1.1 for eight in ten. About a quarter of those were measured as diffusivities, which we multiplied by our own heat capacities. For 19 oxide and nitride films the median was 0.8 too, but that range was 0.5 to 1.6, and it predicted the changes between one laboratory's films no better than assuming none. In–Zn and In–Ga–Zn oxides read 0.45 to 0.75, and no oxide of Hf or Zr could be checked. Other temperatures are nearly unchecked, and the cold values can be much lower still, as Si₃N₄'s was at 100 K.", "cautions": ["Some of these results are doubtful; see the notes after them."], "at_300_k_w_per_m_k": 1.13, "along_x_y_and_z_at_300_k_w_per_m_k": [1.08, 1.11, 1.21], "by_temperature_w_per_m_k": {"100 K": 0.409, "150 K": 0.66, "200 K": 0.86, "250 K": 1.01, "300 K": 1.13, "400 K": 1.29, "500 K": 1.39, "600 K": 1.45}, "notes_on_the_results": {"cautions": ["In this cell, halving or doubling the Gaussian changes the value at 100 K by 13%."]}}, "dielectric_response": {"method": "Perturbation theory in r²SCAN+rVV10 by our DFT code, on a shifted 2×2×2 mesh, with the ions' part from the harmonic modes at Γ. One soft mode can dominate that part in a cell.", "known_error": "These weren't themselves checked against measurements. In 356 oxide cells both constants were a median 2% above those of a method in VASP, whose static constant erred by about 25% against measured oxides. That one was 1.6 to 1.8 times too high for five of nine films with much La or Zr, and only 0.4 to 0.6 of the four highest measured constants, those of Nb₂O₅, SrTa₂O₆, LaLuO₃ and a bismuth borate.", "electronic_dielectric_constant": 4.06, "static_dielectric_constant": 8.97, "mean_born_charges_e": {"N": -2.43, "O": -2.01, "Si": 3.28, "Zr": 4.49}}, "run_times": ["r²SCAN+rVV10 relaxation, perturbation theory with a field and Allen–Feldman sums in our DFT code (98 atoms): 378 s on 16 vCPUs (AMD EPYC)."]}